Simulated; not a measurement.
{"conductor": "Mo (bcc)", "boundary": "Σ3 (110) twist boundary", "disorientation_deg": 60.0, "guest": "Ti", "series": ["The resistance that guests add to the Σ3 (110) twist boundary of Mo (bcc)", "The resistance that Ti adds to conductors' grain boundaries"], "method": "Landauer transmission at zero bias between two semi-infinite perfect crystals, from plane-wave PAW DFT in our DFT code, in r²SCAN, PBEsol and LAK (the meta-GGA of Lebeda, Aschebrock and Kümmel), all on one structure. The junction's potential comes from a slab of 69 atoms, with about 15 Å or more of each crystal, k-points that span 38 Å or more, a Gaussian smearing of 0.1 eV and no search for lower electronic states. Each crystal's potential comes from a bulk run of its own. The plane waves fade out smoothly around 450 eV in r²SCAN, 330 eV in PBEsol and 570 eV in LAK. The conductance per area, G, is averaged over the electrons' energies at 300 K, with the atoms at rest, and is summed over 1,749 inequivalent k-points in r²SCAN, which the program refined. With G₁ and G₂ the perfect crystals' ballistic conductances, the specific resistance is 1/G − (1/G₁ + 1/G₂)/2, a formula that takes the arriving electrons' directions to be randomised. 1 fΩ m² is 10⁻¹⁵ Ω m². Those sizes and methods are of the cell with 4.75 guests per nm². The clean boundary has the same cutoffs, in its own repeat.", "structure_found_by": "The clean boundary is flat, ordered and at 0 K. 2,604 trials on interatomic potentials, ranked by the learned potential PET-MAD, proposed its forms. r²SCAN relaxed the best in a periodic bicrystal, whose boundaries are about 15 Å apart, and this is the lowest that ended soundly, or the simplest that ties with it. It was then set between two perfect crystals at r²SCAN's lattice, which were held at the offset of that bicrystal's grains, and r²SCAN relaxed the 20 Å between them again, in a slab with about 7 Å or more of each. At 1.19 guests per nm², a learned potential proposed the guest's sites, r²SCAN relaxed 12 of them, and the lowest sound one was taken. Each denser cell starts from that site in a smaller repeat, with no new search, so it needn't be the lowest form at its coverage, and whether it would form wasn't calculated. Every cell was relaxed as a bicrystal with guests at one of its two boundaries, whose grains could part and slide, and then between perfect crystals as the clean one was. The guests are an ordered array, and not a random one. The dilute guest had no moment over 0.1 μB, so no cell has spin.", "tests": "On 15 ordered grain boundaries in 11 conductors, 25 Å of each crystal in the slab changed the resistance by at most 0.5%. Relaxing a region about 10 Å thicker around each of those boundaries changed its resistance by at most 2%. As a second code, SIESTA with TBtrans repeated 200 of our smaller ordered boundaries in PBEsol, on the same structures and by the same formula. Of those, 95 had a guest, and 183 were drawn at random. It gave no result on 2 more. Our DFT code's whole resistance differed from SIESTA's by a median 1.3%, and by at most 20%. In seven null tests, in which the guest was the host's own atom in a shaken supercell, the resistance came within 1.5% of the clean boundary's, and our margin for a real change is twice that. Without the refined run, what the guests add in the main method moved by a median 0.2% of the clean boundary's resistance, and by at most 3%, in 51 cells of 19 cases. A null test at copper's coherent twin was then 3.6% off, so without that run the margin is 7% at a boundary that reflects under a tenth.", "lab_check": "We found no usable measurement of what a known amount of an impurity adds to a boundary's resistance. On elemental metals' clean boundaries this method missed its lab check, as in earlier studies, since real polycrystals resisted up to several times as much.", "the_dilute_site": {"about": "In r²SCAN, PBEsol and RPBE, on r²SCAN's structures, scaled to each method's lattice, at a fixed length and at 0 K. A negative energy favours the boundary over the guest's lowest site in the bulk. In 20 tests, twice the area moved such an energy by about 0.04 eV on average (3 to 6% of the mean size), and by 0.2 eV at most. The lab check above isn't of these energies.", "sort": "in place of Mo", "distance_from_the_boundary's_plane_A": 3.38, "segregation_energy_eV": {"r²SCAN": 0.12, "PBEsol": 0.12, "RPBE": 0.12}}, "by_coverage": [{"guests_per_nm2": 1.19, "guests'_spacing_along_their_rows_and_between_those_A": [9.5, 8.9], "doubts": ["Some of these results are doubtful; see the notes after them."], "results": {"r²SCAN": {"specific_resistance_fOhm_m2": 0.814, "conductance_per_fOhm_m2": 0.5958, "perfect_crystal's_ballistic_conductance_per_fOhm_m2": 1.16, "percent_of_channels_reflected": 48.5, "percent_that_must_reflect_for_want_of_a_channel_at_the_same_wavevector_of_this_cell": 7.0, "program's_estimate_of_the_k_sum's_error_in_the_conductance_percent": 0.7}, "PBEsol": {"specific_resistance_fOhm_m2": 0.781, "conductance_per_fOhm_m2": 0.6187, "perfect_crystal's_ballistic_conductance_per_fOhm_m2": 1.2, "percent_of_channels_reflected": 48.3, "percent_that_must_reflect_for_want_of_a_channel_at_the_same_wavevector_of_this_cell": 6.0, "program's_estimate_of_the_k_sum's_error_in_the_conductance_percent": 0.7}, "LAK": {"specific_resistance_fOhm_m2": 0.857, "conductance_per_fOhm_m2": 0.5696, "perfect_crystal's_ballistic_conductance_per_fOhm_m2": 1.11, "percent_of_channels_reflected": 48.8, "percent_that_must_reflect_for_want_of_a_channel_at_the_same_wavevector_of_this_cell": 7.0, "program's_estimate_of_the_k_sum's_error_in_the_conductance_percent": 0.7}}, "clean_boundary's_specific_resistance_fOhm_m2": {"r²SCAN": 0.76, "PBEsol": 0.741, "LAK": 0.792}, "added_resistance_fOhm_m2": {"r²SCAN": 0.054, "PBEsol": 0.04, "LAK": 0.065}, "added_as_percent_of_the_clean": {"r²SCAN": 7, "PBEsol": 5, "LAK": 8}, "agreement": "All 3 methods with a value have it raise the resistance, by 5% to 8%.", "in_r²SCAN": {"guest's_neighbours_within_1.25_times_its_shortest_bonds_A": {"Mo": [2.72, 2.73, 2.73, 2.73, 2.74, 2.74, 2.74, 2.75, 3.1, 3.12, 3.13, 3.13, 3.14, 3.14]}, "widening_over_the_clean_boundary_A": 0.0, "grains'_slide_from_the_start_A": 0.12, "largest_change_in_a_distance_under_3.5_A_from_the_start_A": 0.06, "guest's_Bader_charge_e": 1.21}, "notes_on_the_results": {"doubts": ["In r²SCAN and PBEsol and LAK this cell or the clean one lacks the second, refined self-consistent run, so their difference is less sure."]}}, {"guests_per_nm2": 2.37, "guests'_spacing_along_their_rows_and_between_those_A": [5.5, 7.7], "doubts": ["Some of these results are doubtful; see the notes after them."], "results": {"r²SCAN": {"specific_resistance_fOhm_m2": 0.851, "conductance_per_fOhm_m2": 0.5831, "perfect_crystal's_ballistic_conductance_per_fOhm_m2": 1.16, "percent_of_channels_reflected": 49.6, "percent_that_must_reflect_for_want_of_a_channel_at_the_same_wavevector_of_this_cell": 8.0, "program's_estimate_of_the_k_sum's_error_in_the_conductance_percent": 0.7}, "PBEsol": {"specific_resistance_fOhm_m2": 0.821, "conductance_per_fOhm_m2": 0.604, "perfect_crystal's_ballistic_conductance_per_fOhm_m2": 1.2, "percent_of_channels_reflected": 49.6, "percent_that_must_reflect_for_want_of_a_channel_at_the_same_wavevector_of_this_cell": 8.0, "program's_estimate_of_the_k_sum's_error_in_the_conductance_percent": 0.7}, "LAK": {"specific_resistance_fOhm_m2": 0.891, "conductance_per_fOhm_m2": 0.5586, "perfect_crystal's_ballistic_conductance_per_fOhm_m2": 1.11, "percent_of_channels_reflected": 49.8, "percent_that_must_reflect_for_want_of_a_channel_at_the_same_wavevector_of_this_cell": 9.0, "program's_estimate_of_the_k_sum's_error_in_the_conductance_percent": 0.7}}, "clean_boundary's_specific_resistance_fOhm_m2": {"r²SCAN": 0.76, "PBEsol": 0.741, "LAK": 0.792}, "added_resistance_fOhm_m2": {"r²SCAN": 0.091, "PBEsol": 0.08, "LAK": 0.099}, "added_as_percent_of_the_clean": {"r²SCAN": 12, "PBEsol": 11, "LAK": 13}, "agreement": "All 3 methods with a value have it raise the resistance, by 11% to 13%.", "in_r²SCAN": {"guest's_neighbours_within_1.25_times_its_shortest_bonds_A": {"Mo": [2.73, 2.73, 2.73, 2.73, 2.73, 2.73, 2.75, 2.75, 3.11, 3.11, 3.13, 3.13, 3.14, 3.14]}, "widening_over_the_clean_boundary_A": 0.0, "grains'_slide_from_the_start_A": 0.02, "largest_change_in_a_distance_under_3.5_A_from_the_start_A": 0.04, "guest's_Bader_charge_e": 1.21}, "notes_on_the_results": {"doubts": ["In r²SCAN and PBEsol and LAK this cell or the clean one lacks the second, refined self-consistent run, so their difference is less sure."]}}, {"guests_per_nm2": 4.75, "guests'_spacing_along_their_rows_and_between_those_A": [2.7, 7.7], "doubts": ["Some of these results are doubtful; see the notes after them."], "results": {"r²SCAN": {"specific_resistance_fOhm_m2": 1.01, "conductance_per_fOhm_m2": 0.5325, "perfect_crystal's_ballistic_conductance_per_fOhm_m2": 1.16, "percent_of_channels_reflected": 54.0, "percent_that_must_reflect_for_want_of_a_channel_at_the_same_wavevector_of_this_cell": 11.0, "program's_estimate_of_the_k_sum's_error_in_the_conductance_percent": 0.6}, "PBEsol": {"specific_resistance_fOhm_m2": 0.969, "conductance_per_fOhm_m2": 0.5544, "perfect_crystal's_ballistic_conductance_per_fOhm_m2": 1.2, "percent_of_channels_reflected": 53.7, "percent_that_must_reflect_for_want_of_a_channel_at_the_same_wavevector_of_this_cell": 11.0, "program's_estimate_of_the_k_sum's_error_in_the_conductance_percent": 0.6}, "LAK": {"specific_resistance_fOhm_m2": 1.08, "conductance_per_fOhm_m2": 0.5052, "perfect_crystal's_ballistic_conductance_per_fOhm_m2": 1.11, "percent_of_channels_reflected": 54.6, "percent_that_must_reflect_for_want_of_a_channel_at_the_same_wavevector_of_this_cell": 11.0, "program's_estimate_of_the_k_sum's_error_in_the_conductance_percent": 0.7}}, "clean_boundary's_specific_resistance_fOhm_m2": {"r²SCAN": 0.76, "PBEsol": 0.741, "LAK": 0.792}, "added_resistance_fOhm_m2": {"r²SCAN": 0.253, "PBEsol": 0.228, "LAK": 0.289}, "added_as_percent_of_the_clean": {"r²SCAN": 33, "PBEsol": 31, "LAK": 37}, "agreement": "All 3 methods with a value have it raise the resistance, by 31% to 37%.", "in_r²SCAN": {"guest's_neighbours_within_1.25_times_its_shortest_bonds_A": {"Mo": [2.71, 2.72, 2.73, 2.74, 2.75, 2.78, 3.1, 3.14, 3.14, 3.15, 3.16, 3.16], "Ti": [2.73, 2.73]}, "widening_over_the_clean_boundary_A": 0.0, "grains'_slide_from_the_start_A": 0.37, "largest_change_in_a_distance_under_3.5_A_from_the_start_A": 0.35, "guest's_Bader_charge_e": 1.09}, "notes_on_the_results": {"doubts": ["From its start at the searched site the grains slid by 0.4 Å, and neighbours' distances changed by up to 0.3 Å. So the boundary has changed its form, and the added resistance includes that.", "In r²SCAN and PBEsol and LAK this cell or the clean one lacks the second, refined self-consistent run, so their difference is less sure."]}}], "the_boundary": {"about": "In r²SCAN, for the clean boundary in the periodic bicrystal. A bond joins atoms within 3.8 Å. An atom is disturbed if its neighbours lie, as a root mean square, over a tenth of the shortest bond from their places in either grain.", "lattice_constants_A": [3.151, 3.151, 3.151], "energy_J_m2": 0.673, "excess_volume_A3_per_A2": 0.07, "repeat's_area_A2": 21.1, "the_boundary's_plane_is": "no mirror or glide plane", "disturbed_atoms_per_nm2": 28.5, "net_bonds_missing_per_nm2": 0.0, "shortest_distances_A": {"bicrystal": {"Mo–Mo": 2.7}, "bulk": {"Mo–Mo": 2.73}}}, "structure_at_4.75_guests_per_nm2": {"guest's_place_among_the_atoms_between_counted_from_0": 9, "repeat_in_the_plane_A": [[7.7178, 0.0, 0.0], [0.0, 2.7287, 0.0]], "lower_crystal": {"fills_the_heights_below_A": 3.39, "vectors_A": [[0.0, -2.7287, 0.0], [2.5726, 0.9096, 0.0], [-1.2863, 0.9096, 2.2279]], "atoms_A": [["Mo", 5.134, 0.473, 6.732]]}, "atoms_between_A": [["Mo", 6.416, 2.293, 4.509], ["Mo", 1.271, 0.478, 4.505], ["Mo", 3.843, 1.384, 4.505], ["Mo", 7.7, 1.387, 6.729], ["Mo", 5.127, 0.47, 6.738], ["Mo", 2.554, 2.3, 6.741], ["Mo", 6.402, 2.307, 8.953], ["Mo", 3.836, 1.387, 8.953], ["Mo", 1.269, 0.471, 8.956], ["Ti", 7.692, 1.378, 11.173], ["Mo", 2.561, 2.322, 11.177], ["Mo", 5.109, 0.468, 11.179], ["Mo", 1.253, 0.492, 13.398], ["Mo", 6.391, 2.394, 13.412], ["Mo", 3.818, 1.341, 13.418], ["Mo", 2.523, 2.71, 15.711], ["Mo", 5.096, 1.866, 15.721], ["Mo", 7.668, 1.011, 15.728], ["Mo", 1.235, 1.865, 17.937], ["Mo", 3.808, 0.953, 17.94], ["Mo", 6.378, 0.054, 17.942], ["Mo", 2.517, 0.047, 20.158], ["Mo", 7.663, 0.959, 20.158], ["Mo", 5.089, 1.868, 20.162], ["Mo", 3.8, 0.959, 22.39], ["Mo", 6.374, 0.049, 22.39], ["Mo", 1.229, 1.869, 22.394]], "upper_crystal": {"fills_the_heights_above_A": 23.505, "vectors_A": [[2.5726, -0.9096, 0.0], [0.0, 2.7287, 0.0], [-1.2863, -0.9096, 2.2279]], "atoms_A": [["Mo", 3.798, 0.959, 22.391]]}}, "notes_on_the_results": {"doubts": ["In r²SCAN the guest hardly binds to this boundary, if at all, so it wouldn't gather there. Its site lies 3.4 Å from the plane, inside a grain."]}, "run_times": ["r²SCAN relaxation between two leads, in our DFT code, 2 runs (45 atoms): 91 to 156 s each on 16 vCPUs (AMD EPYC, Intel Xeon 6975P-C).", "r²SCAN relaxation of a bicrystal and its third vector, in our DFT code, 4 runs (78 to 156 atoms): 87 to 775 s each on 32 vCPUs (AMD EPYC 9755).", "r²SCAN relaxation between two leads, in our DFT code, 2 runs (90 to 180 atoms): 120 to 343 s each on 32 vCPUs (AMD EPYC).", "r²SCAN transmission in our DFT code (276 atoms): 643 s on one H100.", "PBEsol transmission in our DFT code (276 atoms): 527 s on one H100.", "LAK transmission in our DFT code (276 atoms): 835 s on one H100.", "r²SCAN transmission in our DFT code, 2 runs (69 atoms): 2,559 to 3,042 s each on 16 vCPUs (AMD EPYC 9755, Intel Xeon 6975P-C).", "PBEsol transmission in our DFT code, 2 runs (69 atoms): 2,228 to 5,835 s each on 16 vCPUs (Intel Xeon, Intel Xeon 6975P-C).", "LAK transmission in our DFT code, 2 runs (69 atoms): 3,770 to 3,972 s each on 16 vCPUs (AMD EPYC 9755, Intel Xeon).", "r²SCAN transmission in our DFT code (138 atoms): 2,200 s on 32 vCPUs (AMD EPYC).", "PBEsol transmission in our DFT code (138 atoms): 3,250 s on 32 vCPUs (Intel Xeon).", "LAK transmission in our DFT code (138 atoms): 6,423 s on 32 vCPUs (Intel Xeon).", "r²SCAN relaxation of a bicrystal and its third vector, in our DFT code, 2 runs (39 atoms): 41 to 302 s each on 16 vCPUs (Intel Xeon)."]}